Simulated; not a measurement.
{"formula": "Zn2SnTa2O8", "space_group": "C2/c", "property": "lattice thermal conductivity", "of": {"temperature_K": 300}, "method": {"name": "harmonic phonons by finite displacements in r²SCAN", "program": "Our DFT code for the forces and phonopy 4.13 for the interpolation, with our own scripts for the force constants and sums", "known_error": "In our tests of r²SCAN, 11 of 136 crystals with a measured structure had an imaginary mode, and in 7 crystals whose lowest mode was at 20i to 73i cm⁻¹, VASP's lay within 9 cm⁻¹ of it."}, "notes": ["Wavevectors q are in the reciprocal axes of the conventional cell.", "The values leave out spin–orbit coupling.", "The remaining notes are on the crystal's structure and ground state.", "The gap in r²SCAN is typically 20 to 30% too narrow, by our tests."], "values": {"conductivity_W_per_m_K": null}, "structure": {"cell": {"a": 20.809, "b": 5.871, "c": 5.381, "beta": 92.55}, "sites": [["Zn", "8f", 0.2211, 0.151, 0.2226], ["Sn", "4e", 0, 0.185, 0.25], ["Ta", "8f", 0.126, 0.3408, 0.7149], ["O", "8f", 0.0692, 0.1136, 0.6157], ["O", "8f", 0.0822, 0.4126, 0.0193], ["O", "8f", 0.1825, 0.3877, 0.4173], ["O", "8f", 0.199, 0.1496, 0.8539]], "relaxed_in": "r²SCAN", "starting_structure": "a calculated one from the Materials Project"}, "ground_state": {"method": "r²SCAN", "program": "our DFT code", "energy_above_hull_meV_per_atom": 73, "magnetic_order": "none"}, "notes_on_the_results": {"notes": ["No conductivity was calculated, since the Boltzmann equation needs every phonon to be real.", "There are imaginary modes at 4 of the 6 wavevectors that were calculated. The lowest calculated mode is 51i cm⁻¹ at the zone-boundary point q = (1, 0, 0). It has 81% of its kinetic energy on Sn, and moves the atoms mostly along a. Sn moves furthest. So the crystal would distort at 0 K, unless zero-point motion prevents it. Heat can make such a structure stable, which harmonic phonons can't show."]}, "run_times": {"this_property": ["Our DFT code, r²SCAN single point, 182 runs: from 8 s (26 atoms, 72 k-points) to 84 s (52 atoms, 36 k-points) on 16 vCPUs, summing to 1.9 h.", "Our DFT code, r²SCAN DFPT permittivity and Born charges with their ground state (26 atoms, 48 k-points, further k-points of its own for the field's response): 10 s on 16 vCPUs (AMD EPYC).", "phonopy, phonon spectrum and thermal properties from given force constants (26 atoms): 42 s on 4 vCPUs (Intel Xeon).", "phonopy, phonon density of states from given force constants (26 atoms): 17 s on 4 vCPUs (Intel Xeon).", "Together these used 31 vCPU-hours."]}}